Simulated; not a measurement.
{"material": "amorphous Si₅₀La₃₉Zr₁₁ oxide", "nominal_atomic_percent": {"La": 13.9, "O": 64.35, "Si": 17.83, "Zr": 3.92}, "how_its_cells_were_made": "The learned potential PET-MAD-S 1.6 cooled 6 melts of about 101 atoms (starting temperature 3600 to 4200 K) at 80 to 93 K/ps, with its pressure corrected to DFT's, to 45% of their starting temperature, and then to 300 K in a few ps. VASP, in r²SCAN+rVV10 without spin, then relaxed each glass's atoms and volume at 0 K. Springs kept the hot anions from pairing. So fast a quench leaves more disorder than a real glass has, and the composition may really crystallise or unmix.", "cell": "Number 5 of 6. One cell's values scatter about the glass's.", "atoms_in_the_cell": {"La": 14, "O": 65, "Si": 18, "Zr": 4}, "structure": {"method": "A learned potential's quench, last relaxed in r²SCAN+rVV10 by our DFT code.", "cubic_cell_side_angstrom": 11.233, "positions_angstrom": {"La": [[4.11, 0.5, 7.47], [2.42, 1.35, 1.24], [2.71, 8.33, 2.08], [0.25, 5.81, 4.39], [2.69, 8.39, 9.33], [6.15, 10.17, 0.46], [4.01, 6.82, 5.79], [3.65, 4.39, 9.62], [11.18, 2.97, 9.39], [8.65, 7.89, 5.98], [4.59, 4.69, 2.42], [7.43, 2.12, 8.54], [7.9, 3.17, 4.9], [10.71, 8.77, 0.14]], "O": [[9.27, 6.88, 3.74], [3.6, 2.72, 6.2], [2.29, 11.12, 6.22], [8.11, 9.29, 10.59], [6.17, 2.9, 6.52], [0.6, 7.17, 9.72], [0.14, 1.12, 2.44], [0.16, 4.99, 1.93], [10.7, 5.68, 7.74], [8.19, 5.69, 6.7], [4.77, 8.25, 0.22], [3.68, 10.72, 2.14], [2.54, 6.03, 1.47], [9.3, 7.39, 9.24], [7.05, 10.14, 6.19], [1.67, 4.12, 10.98], [1.87, 3.41, 8.03], [6.83, 6.98, 10.26], [4.87, 2.31, 9.13], [9.28, 0.98, 9.3], [4.8, 9.37, 7.44], [1.69, 9.13, 0.06], [1.09, 2.28, 5.68], [0.26, 0.81, 8.01], [11.04, 10.17, 9.35], [3.08, 9.51, 4.3], [4.33, 0.25, 10.81], [6.24, 0.59, 2.15], [7.87, 3.88, 0.39], [9.27, 3.09, 2.6], [4.28, 6.68, 9.44], [4.34, 2.75, 0.42], [2.41, 3.56, 2.22], [6.38, 7.62, 5.06], [6.18, 9.55, 3.21], [6.53, 3.27, 2.92], [1.99, 7.32, 4.36], [4.97, 4.66, 4.85], [9.33, 6.77, 1.09], [2.0, 4.82, 5.7], [10.0, 4.26, 5.58], [9.2, 3.59, 8.06], [10.52, 2.78, 0.45], [9.03, 9.12, 2.12], [8.56, 1.36, 6.4], [4.91, 0.23, 4.47], [9.13, 10.08, 4.73], [1.16, 1.07, 10.47], [6.63, 1.49, 10.92], [2.49, 10.69, 8.82], [10.24, 5.12, 10.25], [0.39, 9.31, 2.48], [4.64, 7.2, 3.22], [2.47, 0.93, 3.86], [7.51, 0.61, 4.37], [2.34, 8.09, 6.99], [7.25, 8.51, 8.17], [7.08, 7.32, 2.39], [4.49, 4.91, 7.37], [9.03, 0.77, 1.65], [6.37, 11.13, 8.49], [0.29, 10.95, 4.79], [5.11, 5.47, 0.28], [9.36, 10.36, 7.19], [10.95, 7.87, 5.66]], "Si": [[8.71, 7.54, 2.39], [4.86, 3.82, 6.23], [1.45, 0.78, 5.18], [10.57, 6.35, 9.22], [6.34, 9.76, 7.62], [10.17, 1.94, 1.78], [6.06, 7.91, 3.52], [10.07, 11.19, 8.36], [5.27, 6.86, 10.74], [3.55, 10.93, 3.74], [1.65, 4.68, 1.29], [7.86, 8.04, 9.62], [9.48, 4.8, 7.03], [5.02, 1.68, 10.64], [6.27, 11.15, 3.61], [2.06, 3.39, 6.41], [1.09, 0.04, 9.26], [8.37, 11.09, 5.81]], "Zr": [[7.41, 2.28, 1.51], [10.28, 10.53, 3.12], [9.57, 4.73, 0.87], [1.38, 8.92, 5.51]]}}, "density": {"method": "The volume that VASP's r²SCAN+rVV10 gave after the learned potential's quench.", "known_error": "It was 4% from the measured density (root mean square) in 45 oxide glasses and dense films.", "g_per_cm3": 4.52}, "thermal_conductivity": {"method": "Calculated by the harmonic theory of Allen and Feldman, in r²SCAN+rVV10 without spin, by our plane-wave PAW DFT code. That relaxed the cell's atoms again at its volume, to 0.003 eV/Å, and found its force constants by perturbation theory, at 500 eV and Γ. They were interpolated to 4×4×4 wavevectors, with the long-ranged forces of the Born charges. A mode's diffusivity sums its couplings to the others by the heat flux, and we gave that sum's delta function a Gaussian's standard deviation of 1.2 meV, which is four spacings of the lower half of the modes. The modes have Bose–Einstein statistics, and the structure is frozen at every temperature. Anharmonicity, the long free paths of sound waves, any electrons' heat and a film's interfaces are left out.", "known_error": "It usually reads low, and it failed its check on films. For about 55 bulk oxide glasses at room temperature, it gave a median 0.8 of the measured value, and 0.65 to 1.1 for eight in ten. About a quarter of those were measured as diffusivities, which we multiplied by our own heat capacities. For 19 oxide and nitride films the median was 0.8 too, but that range was 0.5 to 1.6, and it predicted the changes between one laboratory's films no better than assuming none. In–Zn and In–Ga–Zn oxides read 0.45 to 0.75, and no oxide of Hf or Zr could be checked. Other temperatures are nearly unchecked, and the cold values can be much lower still, as Si₃N₄'s was at 100 K.", "cautions": ["Some of these results are doubtful; see the notes after them."], "at_300_k_w_per_m_k": 0.637, "along_x_y_and_z_at_300_k_w_per_m_k": [0.704, 0.618, 0.59], "by_temperature_w_per_m_k": {"100 K": 0.367, "150 K": 0.475, "200 K": 0.548, "250 K": 0.599, "300 K": 0.637, "400 K": 0.688, "500 K": 0.719, "600 K": 0.739}, "notes_on_the_results": {"cautions": ["In this cell, some interpolated modes away from Γ are imaginary, and are left out."]}}, "dielectric_response": {"method": "Perturbation theory in r²SCAN+rVV10 by our DFT code, on a shifted 2×2×2 mesh, with the ions' part from the harmonic modes at Γ. One soft mode can dominate that part in a cell.", "known_error": "These weren't themselves checked against measurements. In 356 oxide cells both constants were a median 2% above those of a method in VASP, whose static constant erred by about 25% against measured oxides. That one was 1.6 to 1.8 times too high for five of nine films with much La or Zr, and only 0.4 to 0.6 of the four highest measured constants, those of Nb₂O₅, SrTa₂O₆, LaLuO₃ and a bismuth borate.", "electronic_dielectric_constant": 3.29, "static_dielectric_constant": 13.2, "mean_born_charges_e": {"La": 4.07, "O": -2.05, "Si": 3.21, "Zr": 4.54}}, "run_times": ["r²SCAN+rVV10 relaxation, perturbation theory with a field and Allen–Feldman sums in our DFT code (101 atoms): 532 s on 16 vCPUs (AMD EPYC)."]}